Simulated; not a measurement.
{"formula": "Na3HfV2S6", "space_group": "C2/m", "property": "magnetocrystalline anisotropy and orbital moments", "method": {"name": "r²SCAN with spin–orbit coupling, in the projected form, by second variation", "program": "dft", "known_error": "Our tests hardly cover such a crystal, and so don't give its error. r²SCAN has no unique form for spins that can tilt. On 60 random magnets with small cells, in the DFT code but with older PAW data and coarser k-meshes, the spin–orbit part in its multicollinear form, which we trust less, differed from the projected form's by a median of 21%, and had the other sign for 6. In the projected form, second variation came within 10% of self-consistent runs for 56 of the 58 of those that had both."}, "notes": ["These values belong to the calculated collinear order, which may well not be the real one, and another order would have others.", "With so heavy an element, second variation can be a third off a self-consistent result.", "The anisotropy is for 0 K, and includes the dipolar energy. We haven't tested the orbital moments against measurements.", "The remaining notes are on the crystal's structure and ground state.", "r²SCAN can choose the wrong magnetic order, or give one to a crystal that really has none."], "caution": "Some of these results are doubtful; see the notes after them.", "structure": {"cell": {"a": 6.354, "b": 10.772, "c": 6.92, "beta": 107.6}, "sites": [["Na", "2a", 0, 0, 0], ["Na", "4g", 0, 0.3307, 0], ["Hf", "2d", 0, 0.5, 0.5], ["V", "4h", 0, 0.1575, 0.5], ["S", "4i", 0.2371, 0, 0.7185], ["S", "8j", 0.2363, 0.3299, 0.7101]], "relaxed_in": "r²SCAN", "starting_structure": "a calculated one from the Alexandria database"}, "values": {"anisotropy_constant_MJ_per_m3": 0.083, "anisotropy_energy_meV_per_magnetic_atom": 0.059, "easy_axis": "[1 0.12 0.90]", "hard_axis": "[1 −0.06 −0.92]", "direction_is_clear_of_the_known_error": null, "orbital_moments_μB": {"spins along [1 0.12 0.90]": {"V": -0.032}, "spins along [−0.19 1 −0.30]": {"V": -0.026}}}, "ground_state": {"method": "r²SCAN", "program": "dft", "energy_above_hull_meV_per_atom": 0, "magnetic_order": "antiferromagnetic"}, "notes_on_the_results": {"notes": ["In the calculated order, spins are parallel out to 3.39 Å, and opposed in half of the V–V pairs at 3.75 Å. The real crystal's pattern can be another.", "These values may be far off, even in sign, since it is an insulator whose V has 2 of one spin's d orbitals, and none of the other's, over 80% full.", "Spin–orbit coupling is added to the collinear state by second variation. In r²SCAN the spin moments within atomic spheres are V ±2.03 μB. Without spin–orbit coupling, and on a rough k-mesh, the gap is about 0.5 eV.", "The easiest direction comes out as [1 0.12 0.90]. Spins along [−0.19 1 −0.30] cost 0.059 meV per magnetic atom more, and along [1 −0.06 −0.92], the hardest, 0.136. The barrier between the first two is K = 0.083 MJ/m³. In our tests on insulators semilocal functionals have missed by as much as this K, so which direction is easiest is in some doubt. The order has less symmetry than the crystal, and this is for the domain whose spins are reversed by the shortest step along [1 −1 0] and kept by that along [110].", "In meV per magnetic atom, the energy along [−0.19 1 −0.30] less that along [1 0.12 0.90] is made of +0.065 from spin–orbit coupling in second variation and −0.007 from the dipolar fields between the atoms (without a sample's shape). Half the change in each element's spin–orbit energy is Na +0.000, Hf +0.000, V +0.053, S +0.013. That splits what two elements cause together equally between them, and would add up to the first part if second order were exact.", "Orbital moments are means over a site's atoms, projected on orthogonalised (Löwdin) atomic orbitals, in second variation, and positive where parallel to the atom's spin.", "The dipolar part is summed over the spin density of the run without spin–orbit coupling. It leaves out each atom's field on itself, taking an atom to be all the points that lie nearest to it. With touching spheres as the atoms, it would be −0.006 meV per magnetic atom, in place of −0.007.", "In its projected form, r²SCAN sees the spin density only along the direction that is being tested, so a tilt of the spins away from that direction has no exchange field.", "The finest k-mesh has 480 points, with a smearing of 0.05 eV. The directions are compared by their free energies at that smearing. The PAW data and the cutoff, of 429 eV, are the defaults of the DFT code.", "The remaining notes are on the crystal's structure and ground state.", "In its magnetic order, a distortion strains the crystal by up to 0.2% and shifts atoms by up to 0.01 Å, which is averaged out in the structure that is given.", "Without a U, the gap in r²SCAN of a compound with moments on an open d shell can be several times too narrow."]}, "run_times": {"this_property": ["r²SCAN single point (24 atoms, 60 k-points, spin-polarised): 43 s on 8 vCPUs (Intel Xeon).", "NumPy and SciPy, dipolar sum over the spin density: 14 s on 8 vCPUs (Intel Xeon).", "r²SCAN single point with force-theorem magnetic anisotropy, continued from the converged state (24 atoms, 60 k-points, 480-point k-mesh for the non-self-consistent bands, spin-polarised): 8.8 min on 8 vCPUs (Intel Xeon).", "Together these used 78 vCPU-minutes."]}}